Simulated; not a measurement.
{"series": "Dopants on 2% of the Mo sites of 2H-MoS₂ (3.7×10²⁰ cm⁻³)", "what_changes": "the dopant", "about": "These values are gathered from the members' own records, and the series may have further members that aren't given here. A pair of members is compared in the methods that have both. The methods disagree on it if two put it in opposite orders, each by more than any stated margin, and it's otherwise too close to tell if one is within that margin. Signs are counted likewise. A percentage is null where the mean size is within the margin. Agreement between methods doesn't show that they're right.", "quantities": [{"quantity": "free electrons for each dopant, with holes negative", "methods_and_checks": ["Plane-wave PAW calculations in VASP 6.6.1 (our patched build) of ordered supercells with the undoped lattice, on r²SCAN's structures (with rVV10 in a layered host), with no spin–orbit coupling. Our own script unfolds their bands onto the host's."], "members": [{"member": "Ti", "note": "In r²SCAN, TASK and LAK its carriers are neither clearly free nor clearly bound. In TASK the undoped host has a valley further into the gap than the edge that is followed."}, {"member": "V", "note": "In TASK the undoped host has a valley further into the gap than the edge that is followed.", "r²SCAN": -1.0, "TASK": -1.0, "LAK": -1.0}, {"member": "Zr", "note": "In r²SCAN, TASK and LAK its carriers are neither clearly free nor clearly bound. In TASK the undoped host has a valley further into the gap than the edge that is followed."}, {"member": "Nb", "note": "In TASK the undoped host has a valley further into the gap than the edge that is followed.", "r²SCAN": -1.0, "TASK": -1.0, "LAK": -1.0}, {"member": "Ta", "note": "In TASK the undoped host has a valley further into the gap than the edge that is followed.", "r²SCAN": -1.0, "TASK": -1.0, "LAK": -1.0}, {"member": "Re", "note": "In LAK it has a moment. In TASK and LAK its carriers are neither clearly free nor clearly bound. In TASK and LAK a band edge isn't well defined. In TASK the undoped host has a valley further into the gap than the edge that is followed.", "r²SCAN": 1.0}], "agreement": {"margin": 0.15, "all methods": {"on_each_member's_sign": {"agree": 3, "disagree": 0}, "on_each_pair's_order": {"agree": 0, "disagree": 0, "too_close_to_tell": 3}}, "TASK against r²SCAN": {"on_each_member's_sign": {"agree": 3, "disagree": 0}, "on_each_pair's_order": {"agree": 0, "disagree": 0, "too_close_to_tell": 3}, "mean_difference": 0.0, "mean_absolute_difference_as_percent_of_the_mean_size": 0.0, "mean_absolute_difference_in_changes_between_members_as_percent_of_their_mean_size": null}, "LAK against r²SCAN": {"on_each_member's_sign": {"agree": 3, "disagree": 0}, "on_each_pair's_order": {"agree": 0, "disagree": 0, "too_close_to_tell": 3}, "mean_difference": 0.0, "mean_absolute_difference_as_percent_of_the_mean_size": 0.0, "mean_absolute_difference_in_changes_between_members_as_percent_of_their_mean_size": null}}}, {"quantity": "the gap between the cell's own filled and empty bands, at the undoped lattice, in eV", "methods_and_checks": ["Plane-wave PAW calculations in VASP 6.6.1 (our patched build) of ordered supercells with the undoped lattice, on r²SCAN's structures (with rVV10 in a layered host), with no spin–orbit coupling. Our own script unfolds their bands onto the host's. It's over the k-points that were run, and counts the dopant's own bands. It's negative where they overlap, and isn't given where the carriers are clearly free or a band is partly filled."], "members": [{"member": "Ti", "note": "In r²SCAN, TASK and LAK its carriers are neither clearly free nor clearly bound. In TASK the undoped host has a valley further into the gap than the edge that is followed.", "r²SCAN": 0.171, "TASK": 0.196, "LAK": 0.18}, {"member": "V", "note": "In TASK the undoped host has a valley further into the gap than the edge that is followed."}, {"member": "Zr", "note": "In r²SCAN, TASK and LAK its carriers are neither clearly free nor clearly bound. In TASK the undoped host has a valley further into the gap than the edge that is followed.", "r²SCAN": 0.167, "TASK": 0.195, "LAK": 0.175}, {"member": "Nb", "note": "In TASK the undoped host has a valley further into the gap than the edge that is followed."}, {"member": "Ta", "note": "In TASK the undoped host has a valley further into the gap than the edge that is followed."}, {"member": "Re", "note": "In LAK it has a moment. In TASK and LAK its carriers are neither clearly free nor clearly bound. In TASK and LAK a band edge isn't well defined. In TASK the undoped host has a valley further into the gap than the edge that is followed."}], "agreement": {"margin": 0.01, "all methods": {"on_each_member's_sign": {"agree": 2, "disagree": 0}, "on_each_pair's_order": {"agree": 0, "disagree": 0, "too_close_to_tell": 1}}, "TASK against r²SCAN": {"on_each_member's_sign": {"agree": 2, "disagree": 0}, "on_each_pair's_order": {"agree": 0, "disagree": 0, "too_close_to_tell": 1}, "mean_difference": 0.0265, "mean_absolute_difference_as_percent_of_the_mean_size": 15.7, "mean_absolute_difference_in_changes_between_members_as_percent_of_their_mean_size": null}, "LAK against r²SCAN": {"on_each_member's_sign": {"agree": 2, "disagree": 0}, "on_each_pair's_order": {"agree": 0, "disagree": 0, "too_close_to_tell": 1}, "mean_difference": 0.0085, "mean_absolute_difference_as_percent_of_the_mean_size": 5.0, "mean_absolute_difference_in_changes_between_members_as_percent_of_their_mean_size": null}}}, {"quantity": "the change in the gap between the host's band edges, at the undoped lattice, in eV", "methods_and_checks": ["Plane-wave PAW calculations in VASP 6.6.1 (our patched build) of ordered supercells with the undoped lattice, on r²SCAN's structures (with rVV10 in a layered host), with no spin–orbit coupling. Our own script unfolds their bands onto the host's. None of these functionals has the carriers' dynamical screening, which narrows a real doped crystal's gap, and only the hybrid has part of their exchange. The gap's narrowing by carriers missed our check: for Si in β-Ga₂O₃ and Zn in GaAs, HSE06 gave only about 12% of that inferred from measurements, and the meta-GGAs about 5%. It missed our check on the differences between one host's dopants. The array's shape matters. For 147 dopants in two shapes of cell, scaled to one concentration, r²SCAN's change of gap differed by a median of 0.012 eV (28% of it), and for one in ten by over 0.04 eV, or more than its own size. The edges are the host's own, at Γ and at 0.53 of the way from Γ to K, and each is the mean of any states that the dopant splits, at one k-point of the cell. Its own states, a split-off one or another valley may lie further into the gap."], "members": [{"member": "Ti", "note": "In r²SCAN, TASK and LAK its carriers are neither clearly free nor clearly bound. In TASK the undoped host has a valley further into the gap than the edge that is followed.", "r²SCAN": -0.071, "TASK": -0.087, "LAK": -0.078}, {"member": "V", "note": "In TASK the undoped host has a valley further into the gap than the edge that is followed.", "r²SCAN": -0.028, "TASK": -0.035, "LAK": -0.032}, {"member": "Zr", "note": "In r²SCAN, TASK and LAK its carriers are neither clearly free nor clearly bound. In TASK the undoped host has a valley further into the gap than the edge that is followed.", "r²SCAN": -0.061, "TASK": -0.077, "LAK": -0.067}, {"member": "Nb", "note": "In TASK the undoped host has a valley further into the gap than the edge that is followed.", "r²SCAN": -0.024, "TASK": -0.031, "LAK": -0.026}, {"member": "Ta", "note": "In TASK the undoped host has a valley further into the gap than the edge that is followed.", "r²SCAN": -0.024, "TASK": -0.032, "LAK": -0.027}, {"member": "Re", "note": "In LAK it has a moment. In TASK and LAK its carriers are neither clearly free nor clearly bound. In TASK and LAK a band edge isn't well defined. In TASK the undoped host has a valley further into the gap than the edge that is followed.", "r²SCAN": -0.013}], "agreement": {"margin": 0.01, "all methods": {"on_each_member's_sign": {"agree": 5, "disagree": 0}, "on_each_pair's_order": {"agree": 6, "disagree": 0, "too_close_to_tell": 4}}, "TASK against r²SCAN": {"on_each_member's_sign": {"agree": 5, "disagree": 0}, "on_each_pair's_order": {"agree": 6, "disagree": 0, "too_close_to_tell": 4}, "mean_difference": -0.0108, "mean_absolute_difference_as_percent_of_the_mean_size": 26.0, "mean_absolute_difference_in_changes_between_members_as_percent_of_their_mean_size": 20.6}, "LAK against r²SCAN": {"on_each_member's_sign": {"agree": 5, "disagree": 0}, "on_each_pair's_order": {"agree": 6, "disagree": 0, "too_close_to_tell": 4}, "mean_difference": -0.0044, "mean_absolute_difference_as_percent_of_the_mean_size": 10.6, "mean_absolute_difference_in_changes_between_members_as_percent_of_their_mean_size": 9.9}}}, {"quantity": "the change in the gap once the lattice is free, in eV", "methods_and_checks": ["Plane-wave PAW calculations in VASP 6.6.1 (our patched build) of ordered supercells with the undoped lattice, on r²SCAN's structures (with rVV10 in a layered host), with no spin–orbit coupling. Our own script unfolds their bands onto the host's. None of these functionals has the carriers' dynamical screening, which narrows a real doped crystal's gap, and only the hybrid has part of their exchange. The gap's narrowing by carriers missed our check: for Si in β-Ga₂O₃ and Zn in GaAs, HSE06 gave only about 12% of that inferred from measurements, and the meta-GGAs about 5%. It missed our check on the differences between one host's dopants. The array's shape matters. For 147 dopants in two shapes of cell, scaled to one concentration, r²SCAN's change of gap differed by a median of 0.012 eV (28% of it), and for one in ten by over 0.04 eV, or more than its own size. The edges are the host's own, at Γ and at 0.53 of the way from Γ to K, and each is the mean of any states that the dopant splits, at one k-point of the cell. Its own states, a split-off one or another valley may lie further into the gap. To that is added the undoped host's change of gap, in r²SCAN+rVV10, under the strain that would free the doped cell."], "members": [{"member": "Ti", "note": "In r²SCAN, TASK and LAK its carriers are neither clearly free nor clearly bound. In TASK the undoped host has a valley further into the gap than the edge that is followed.", "r²SCAN": -0.11, "TASK": -0.126, "LAK": -0.117}, {"member": "V", "note": "In TASK the undoped host has a valley further into the gap than the edge that is followed.", "r²SCAN": -0.055, "TASK": -0.063, "LAK": -0.059}, {"member": "Zr", "note": "In r²SCAN, TASK and LAK its carriers are neither clearly free nor clearly bound. In TASK the undoped host has a valley further into the gap than the edge that is followed.", "r²SCAN": -0.102, "TASK": -0.118, "LAK": -0.108}, {"member": "Nb", "note": "In TASK the undoped host has a valley further into the gap than the edge that is followed.", "r²SCAN": -0.052, "TASK": -0.059, "LAK": -0.054}, {"member": "Ta", "note": "In TASK the undoped host has a valley further into the gap than the edge that is followed.", "r²SCAN": -0.052, "TASK": -0.059, "LAK": -0.055}], "agreement": {"margin": 0.01, "all methods": {"on_each_member's_sign": {"agree": 5, "disagree": 0}, "on_each_pair's_order": {"agree": 6, "disagree": 0, "too_close_to_tell": 4}}, "TASK against r²SCAN": {"on_each_member's_sign": {"agree": 5, "disagree": 0}, "on_each_pair's_order": {"agree": 6, "disagree": 0, "too_close_to_tell": 4}, "mean_difference": -0.0108, "mean_absolute_difference_as_percent_of_the_mean_size": 14.6, "mean_absolute_difference_in_changes_between_members_as_percent_of_their_mean_size": 16.3}, "LAK against r²SCAN": {"on_each_member's_sign": {"agree": 5, "disagree": 0}, "on_each_pair's_order": {"agree": 6, "disagree": 0, "too_close_to_tell": 4}, "mean_difference": -0.0044, "mean_absolute_difference_as_percent_of_the_mean_size": 5.9, "mean_absolute_difference_in_changes_between_members_as_percent_of_their_mean_size": 7.8}}}, {"quantity": "the lattice's mean linear strain over the dopants' density, in Å³", "methods_and_checks": ["r²SCAN+rVV10 in VASP 6.6.1 (our patched build): the stress of an ordered supercell, relaxed at the undoped lattice, over the host's stiffness. Against measured lattices, for 17 dopants in Si, Ge, diamond, GaAs, GaSb and two oxides, the median error in the strain over the dopants' density was 0.25 Å³, or 9%, with every sign right, which passed our check. In those oxides, Nb's in SrTiO₃ was 1% too large, and Sn's in In₂O₃ 37% too small. It has no layered host."], "members": [{"member": "Ti", "note": "In r²SCAN, TASK and LAK its carriers are neither clearly free nor clearly bound. In TASK the undoped host has a valley further into the gap than the edge that is followed.", "r²SCAN+rVV10": -2.14}, {"member": "V", "note": "In TASK the undoped host has a valley further into the gap than the edge that is followed.", "r²SCAN+rVV10": -3.35}, {"member": "Zr", "note": "In r²SCAN, TASK and LAK its carriers are neither clearly free nor clearly bound. In TASK the undoped host has a valley further into the gap than the edge that is followed.", "r²SCAN+rVV10": 0.52}, {"member": "Nb", "note": "In TASK the undoped host has a valley further into the gap than the edge that is followed.", "r²SCAN+rVV10": -1.18}, {"member": "Ta", "note": "In TASK the undoped host has a valley further into the gap than the edge that is followed.", "r²SCAN+rVV10": -1.22}]}, {"quantity": "the strain across c over the dopants' density, in Å³", "methods_and_checks": ["r²SCAN+rVV10 in VASP 6.6.1 (our patched build): the stress of an ordered supercell, relaxed at the undoped lattice, over the host's stiffness. Against measured lattices, for 17 dopants in Si, Ge, diamond, GaAs, GaSb and two oxides, the median error in the strain over the dopants' density was 0.25 Å³, or 9%, with every sign right, which passed our check. In those oxides, Nb's in SrTiO₃ was 1% too large, and Sn's in In₂O₃ 37% too small. It has no layered host."], "members": [{"member": "Ti", "note": "In r²SCAN, TASK and LAK its carriers are neither clearly free nor clearly bound. In TASK the undoped host has a valley further into the gap than the edge that is followed.", "r²SCAN+rVV10": 5.68}, {"member": "V", "note": "In TASK the undoped host has a valley further into the gap than the edge that is followed.", "r²SCAN+rVV10": 1.66}, {"member": "Zr", "note": "In r²SCAN, TASK and LAK its carriers are neither clearly free nor clearly bound. In TASK the undoped host has a valley further into the gap than the edge that is followed.", "r²SCAN+rVV10": 9.62}, {"member": "Nb", "note": "In TASK the undoped host has a valley further into the gap than the edge that is followed.", "r²SCAN+rVV10": 4.5}, {"member": "Ta", "note": "In TASK the undoped host has a valley further into the gap than the edge that is followed.", "r²SCAN+rVV10": 4.47}]}, {"quantity": "the strain along c over the dopants' density, in Å³", "methods_and_checks": ["r²SCAN+rVV10 in VASP 6.6.1 (our patched build): the stress of an ordered supercell, relaxed at the undoped lattice, over the host's stiffness. Against measured lattices, for 17 dopants in Si, Ge, diamond, GaAs, GaSb and two oxides, the median error in the strain over the dopants' density was 0.25 Å³, or 9%, with every sign right, which passed our check. In those oxides, Nb's in SrTiO₃ was 1% too large, and Sn's in In₂O₃ 37% too small. It has no layered host."], "members": [{"member": "Ti", "note": "In r²SCAN, TASK and LAK its carriers are neither clearly free nor clearly bound. In TASK the undoped host has a valley further into the gap than the edge that is followed.", "r²SCAN+rVV10": -17.76}, {"member": "V", "note": "In TASK the undoped host has a valley further into the gap than the edge that is followed.", "r²SCAN+rVV10": -13.36}, {"member": "Zr", "note": "In r²SCAN, TASK and LAK its carriers are neither clearly free nor clearly bound. In TASK the undoped host has a valley further into the gap than the edge that is followed.", "r²SCAN+rVV10": -17.69}, {"member": "Nb", "note": "In TASK the undoped host has a valley further into the gap than the edge that is followed.", "r²SCAN+rVV10": -12.56}, {"member": "Ta", "note": "In TASK the undoped host has a valley further into the gap than the edge that is followed.", "r²SCAN+rVV10": -12.6}]}, {"quantity": "the scattering potential for holes, in eV Å³", "methods_and_checks": ["Plane-wave PAW calculations in VASP 6.6.1 (our patched build) of ordered supercells with the undoped lattice, on r²SCAN's structures (with rVV10 in a layered host), with no spin–orbit coupling. Our own script unfolds their bands onto the host's. The array folds host states near the valence edge onto each other, and the dopant's self-consistent potential mixes them. The scattering potential is the root-mean-square matrix element between those that first become nearly level, about 0.31 eV from the edge and 0.46 Å⁻¹ apart, times the cell's volume. Where a second band is nearly level at the same wavevector, the mean includes the element with it too, which may be zero by symmetry. In the Born approximation the rate of scattering between them goes as its square. It isn't a mobility, and says nothing of scattering between other states. It's left out where the dopant mixes them strongly with further levels. It hasn't been checked against measurements."], "members": [{"member": "Ti", "note": "In r²SCAN, TASK and LAK its carriers are neither clearly free nor clearly bound. In TASK the undoped host has a valley further into the gap than the edge that is followed.", "r²SCAN": 270.0}, {"member": "V", "note": "In TASK the undoped host has a valley further into the gap than the edge that is followed.", "r²SCAN": 110.0, "TASK": 120.0, "LAK": 110.0}, {"member": "Nb", "note": "In TASK the undoped host has a valley further into the gap than the edge that is followed.", "r²SCAN": 100.0, "TASK": 110.0, "LAK": 110.0}, {"member": "Ta", "note": "In TASK the undoped host has a valley further into the gap than the edge that is followed.", "r²SCAN": 110.0, "TASK": 120.0, "LAK": 110.0}], "agreement": {"margin": 10.0, "all methods": {"on_each_member's_sign": {"agree": 3, "disagree": 0}, "on_each_pair's_order": {"agree": 0, "disagree": 0, "too_close_to_tell": 3}}, "TASK against r²SCAN": {"on_each_member's_sign": {"agree": 3, "disagree": 0}, "on_each_pair's_order": {"agree": 0, "disagree": 0, "too_close_to_tell": 3}, "mean_difference": 10.0, "mean_absolute_difference_as_percent_of_the_mean_size": 9.4, "mean_absolute_difference_in_changes_between_members_as_percent_of_their_mean_size": null}, "LAK against r²SCAN": {"on_each_member's_sign": {"agree": 3, "disagree": 0}, "on_each_pair's_order": {"agree": 0, "disagree": 0, "too_close_to_tell": 3}, "mean_difference": 3.33, "mean_absolute_difference_as_percent_of_the_mean_size": 3.1, "mean_absolute_difference_in_changes_between_members_as_percent_of_their_mean_size": null}}}, {"quantity": "the Fermi level's depth into the valence band, in eV", "methods_and_checks": ["Plane-wave PAW calculations in VASP 6.6.1 (our patched build) of ordered supercells with the undoped lattice, on r²SCAN's structures (with rVV10 in a layered host), with no spin–orbit coupling. Our own script unfolds their bands onto the host's. The rise of the absorption edge, or of the Fermi level over the valence edge, missed our check: for 10 donors in oxides and GaN, HSE06's was always above the measured one, by a median of 0.24 eV, or 82%, and the meta-GGAs' by 0.23 to 0.29 eV. It had the right order in 39 of the 41 pairs of one lab's samples that differ by over 0.05 eV. Between two shapes of cell, for 120 donors and acceptors in r²SCAN, the dopant's effect on the Fermi level differed by a median of 0.006 eV (2% of its depth), and for one in ten by over 0.04 eV (9%). Its effect on the mass differed by under 4% of the mass for nine in ten. "], "members": [{"member": "V", "note": "In TASK the undoped host has a valley further into the gap than the edge that is followed.", "r²SCAN": 0.22, "TASK": 0.228, "LAK": 0.221}, {"member": "Nb", "note": "In TASK the undoped host has a valley further into the gap than the edge that is followed.", "r²SCAN": 0.224, "TASK": 0.233, "LAK": 0.225}, {"member": "Ta", "note": "In TASK the undoped host has a valley further into the gap than the edge that is followed.", "r²SCAN": 0.223, "TASK": 0.231, "LAK": 0.223}], "agreement": {"margin": 0.03, "all methods": {"on_each_member's_sign": {"agree": 3, "disagree": 0}, "on_each_pair's_order": {"agree": 0, "disagree": 0, "too_close_to_tell": 3}}, "TASK against r²SCAN": {"on_each_member's_sign": {"agree": 3, "disagree": 0}, "on_each_pair's_order": {"agree": 0, "disagree": 0, "too_close_to_tell": 3}, "mean_difference": 0.00833, "mean_absolute_difference_as_percent_of_the_mean_size": 3.7, "mean_absolute_difference_in_changes_between_members_as_percent_of_their_mean_size": null}, "LAK against r²SCAN": {"on_each_member's_sign": {"agree": 3, "disagree": 0}, "on_each_pair's_order": {"agree": 0, "disagree": 0, "too_close_to_tell": 3}, "mean_difference": 0.000667, "mean_absolute_difference_as_percent_of_the_mean_size": 0.3, "mean_absolute_difference_in_changes_between_members_as_percent_of_their_mean_size": null}}}, {"quantity": "the holes' optical mass, in free electron masses", "methods_and_checks": ["Plane-wave PAW calculations in VASP 6.6.1 (our patched build) of ordered supercells with the undoped lattice, on r²SCAN's structures (with rVV10 in a layered host), with no spin–orbit coupling. Our own script unfolds their bands onto the host's. The masses missed our check against measured plasma energies: for 10 pairs of host and dopant, HSE06's median error was 32%, and the meta-GGAs' 19 to 34%. In HSE06, Mo in In₂O₃ got no mass, and counts as a miss. P in Ge was within 1%, Sn in In₂O₃ about 10% too light, C in GaAs 45% too heavy, and Nb in SrTiO₃ 65% too light. Two labs' masses for Al in ZnO themselves differ by a factor of 1.8. Between two shapes of cell, for 120 donors and acceptors in r²SCAN, the dopant's effect on the Fermi level differed by a median of 0.006 eV (2% of its depth), and for one in ten by over 0.04 eV (9%). Its effect on the mass differed by under 4% of the mass for nine in ten."], "members": [{"member": "V", "note": "In TASK the undoped host has a valley further into the gap than the edge that is followed.", "r²SCAN": 0.796, "TASK": 0.761, "LAK": 0.793}, {"member": "Nb", "note": "In TASK the undoped host has a valley further into the gap than the edge that is followed.", "r²SCAN": 0.791, "TASK": 0.756, "LAK": 0.787}, {"member": "Ta", "note": "In TASK the undoped host has a valley further into the gap than the edge that is followed.", "r²SCAN": 0.795, "TASK": 0.76, "LAK": 0.792}], "agreement": {"margin": 0.06, "all methods": {"on_each_member's_sign": {"agree": 3, "disagree": 0}, "on_each_pair's_order": {"agree": 0, "disagree": 0, "too_close_to_tell": 3}}, "TASK against r²SCAN": {"on_each_member's_sign": {"agree": 3, "disagree": 0}, "on_each_pair's_order": {"agree": 0, "disagree": 0, "too_close_to_tell": 3}, "mean_difference": -0.035, "mean_absolute_difference_as_percent_of_the_mean_size": 4.4, "mean_absolute_difference_in_changes_between_members_as_percent_of_their_mean_size": null}, "LAK against r²SCAN": {"on_each_member's_sign": {"agree": 3, "disagree": 0}, "on_each_pair's_order": {"agree": 0, "disagree": 0, "too_close_to_tell": 3}, "mean_difference": -0.00333, "mean_absolute_difference_as_percent_of_the_mean_size": 0.4, "mean_absolute_difference_in_changes_between_members_as_percent_of_their_mean_size": null}}}, {"quantity": "the holes' optical mass over that of the undoped host's rigid bands with as many, less one, in %", "methods_and_checks": ["Plane-wave PAW calculations in VASP 6.6.1 (our patched build) of ordered supercells with the undoped lattice, on r²SCAN's structures (with rVV10 in a layered host), with no spin–orbit coupling. Our own script unfolds their bands onto the host's. Between two shapes of cell, for 120 donors and acceptors in r²SCAN, the dopant's effect on the Fermi level differed by a median of 0.006 eV (2% of its depth), and for one in ten by over 0.04 eV (9%). Its effect on the mass differed by under 4% of the mass for nine in ten."], "members": [{"member": "V", "note": "In TASK the undoped host has a valley further into the gap than the edge that is followed.", "r²SCAN": 3.0, "TASK": 2.0, "LAK": 3.0}, {"member": "Nb", "note": "In TASK the undoped host has a valley further into the gap than the edge that is followed.", "r²SCAN": 2.0, "TASK": 2.0, "LAK": 2.0}, {"member": "Ta", "note": "In TASK the undoped host has a valley further into the gap than the edge that is followed.", "r²SCAN": 2.0, "TASK": 2.0, "LAK": 3.0}], "agreement": {"margin": 8.0, "all methods": {"on_each_member's_sign": {"agree": 0, "disagree": 0, "too_close_to_tell": 3}, "on_each_pair's_order": {"agree": 0, "disagree": 0, "too_close_to_tell": 3}}, "TASK against r²SCAN": {"on_each_member's_sign": {"agree": 0, "disagree": 0, "too_close_to_tell": 3}, "on_each_pair's_order": {"agree": 0, "disagree": 0, "too_close_to_tell": 3}, "mean_difference": -0.333, "mean_absolute_difference_as_percent_of_the_mean_size": null, "mean_absolute_difference_in_changes_between_members_as_percent_of_their_mean_size": null}, "LAK against r²SCAN": {"on_each_member's_sign": {"agree": 0, "disagree": 0, "too_close_to_tell": 3}, "on_each_pair's_order": {"agree": 0, "disagree": 0, "too_close_to_tell": 3}, "mean_difference": 0.333, "mean_absolute_difference_as_percent_of_the_mean_size": null, "mean_absolute_difference_in_changes_between_members_as_percent_of_their_mean_size": null}}}]}